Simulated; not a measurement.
{"formula": "PtZn2", "space_group": "Cmcm", "property": "optical response and colour of a metal", "method": {"name": "r²SCAN", "program": "dft", "known_error": "In our tests on 21 metals, its reflectance near 633 nm missed the measured one by 4 percentage points in the median, but by 19 to 28 in copper, TiN and AuAl₂, and in an earlier test by 38 in VN."}, "notes": ["The spectrum is that of independent particles, without local fields or spin–orbit coupling. The free electrons' damping isn't calculated, but taken as 0.1 eV. The transitions between bands are smeared by 0.1 eV, and their lifetimes, which would smooth peaks and dips, are left out.", "The lowest plasmon is taken as the first energy at which ε₁ rises through zero with an ε₂ under 2, or under 5 if that zero is sharp. The strongest peak of energy loss can lie far higher. Over 8 eV ε₁ often grazes zero, so the plasmon can be many eV wide, and another zero could have counted. Its energy hasn't been tested against measurement."], "values": {"unscreened_plasma_energy_of_free_electrons_eV": 6.94, "least_unscreened_plasma_energy_over_polarisations_eV": 5.56, "polarisation_of_plasmon_and_onset": "along c", "lowest_plasmon_eV": 15.32, "interband_onset_eV": null, "reflectance_percent": {"450 nm": 53, "550 nm": 60, "633 nm": 64, "650 nm": 64}, "permittivity_at_633_nm": {"ε1": -8.3, "ε2": 12}, "interband_ε2": {"0.5 eV": 17, "0.75 eV": 29, "1 eV": 37, "1.25 eV": 26, "1.5 eV": 17, "2 eV": 11, "3 eV": 8.5, "5 eV": 8.4}, "plasmonic_quality_−ε1/ε2_at_633_nm": 0.7, "colour_CIELAB": {"L*": 82, "a*": 0, "b*": 7, "C*": 7}, "sunlight_absorbed_by_an_opaque_piece_percent": 34, "daylight_through_a_10_nm_film_percent": 30, "width_of_hyperbolic_range_eV": 0.0, "absorption_of_a_small_sphere_in_water_um2_per_um3": {"400 to 700 nm": 20, "700 to 1350 nm": 5.2}, "mean_interband_ε2_from_800_to_2500_nm": 27}, "structure": {"cell": {"a": 2.806, "b": 13.916, "c": 4.327}, "sites": [["Pt", "4c", 0, 0.114, 0.25], ["Zn", "4c", 0, 0.4457, 0.25], ["Zn", "4c", 0, 0.7761, 0.25]], "relaxed_in": "r²SCAN", "starting_structure": "a calculated one from the Open Quantum Materials Database"}, "ground_state": {"method": "r²SCAN", "program": "dft", "energy_above_hull_meV_per_atom": 16, "magnetic_order": "none"}, "notes_on_the_results": {"notes": ["A reflectance is a flat surface's at normal incidence, and the colour is that of its mirror reflection in daylight. They and ε are means over polarisations. The film is free-standing, and the sunlight is AM1.5G. The sphere is far smaller than the wavelength, and a value for a range is a mean over photon energy.", "The crystal is so anisotropic that the film is calculated from the whole tensor of ε, and not from its mean. The film's value is the daylight that passes through flat grains which are much wider than the wavelength, averaged over all their orientations, for unpolarised light that falls face on. A single crystal 10 nm thick would pass 24 to 36%, depending on its orientation. A film whose grains are far smaller than its thickness would pass 31%, by Bruggeman's effective medium. We haven't tested either model of the grains against a measured film, and grains of a size between them can give a value outside both.", "The free electrons' plasma energy is 6.94 eV (5.6 along a, 6.4 along b and 8.5 along c). The plasmon is given for light polarised along c, where the crystal conducts best. That polarisation's ε₁ first rises through zero at 6.74 eV, but with an ε₂ of 4.6 that is too damped to count as a plasmon. With such a loss a zero counts only if its width is under a fifth of its energy, and this one's width is 2.87 eV. The lowest zero that is sharp, or has little loss, is the plasmon at 15.32 eV.", "Up to 8 eV, the mean ε₂ of the transitions between bands has local peaks of 37 at 1.0 eV and 11 at 3.9 eV. For light polarised along c, the ε₂ of the transitions between bands is already over 1 at 0.3 eV, the lowest energy that is looked at, so no onset is given. A clear window, in which it stays under 1 just above the plasmon, is looked for only where the plasmon lies under 5 eV.", "At 633 nm, by axis, ε is 8.5 + 10i along a, −17 + 16i along b and −17 + 8.7i along c. Depending on the polarisation, it reflects 37% along a, 74% along b and 81% along c, a contrast of 44 points.", "The absorption of a small sphere of it in water has no strong, clear peak between 0.5 and 5 eV, but rises to 61 μm² per μm³ by 5 eV. The sphere's plasmon needs ε₁ near −3.5 and a small ε₂.", "From 1.44 eV to 4.24 eV, ε₁ is negative for one polarisation and positive for another, and that is the widest of several such stretches. But to count as hyperbolic it has to be larger in size than ε₂ in both, and no such range is 0.05 eV wide. Within that stretch it comes nearest at 1.92 eV, where ε is 8.2 + 9.8i along a, −18 + 17i along b and −17 + 9.1i along c.", "The remaining notes are on the crystal's structure and ground state.", "Another structure of this formula, one from Alexandria in space group Cmcm too, with much the same sites, lies 16 meV per atom below the crystal."]}, "run_times": {"this_property": ["r²SCAN single point with independent-particle optics (6 atoms, 750 k-points, 81 bands, k·p interpolation between the k-points): 1.7 min on 4 vCPUs (Intel Xeon)."]}}